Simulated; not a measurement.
{"formula": "CrVO3", "space_group": "R-3", "property": "lattice thermal conductivity", "of": {"temperature_K": 600}, "method": {"name": "the phonons' Boltzmann equation with three-phonon, four-phonon and isotope scattering but none by spins, and wave-like tunnelling between branches, on forces from r²SCAN+U", "program": "The DFT code, phono3py 4.13 and FourPhonon 1.3, with our own scripts for the force constants", "known_error": "In our test of r²SCAN near 300 K on 44 crystals that are bonded in three dimensions, it lay typically 13% above single crystals' measured values and 50% above polycrystals', and one in ten was off by a factor of 2. None of those was a metal or a magnet, or held hydrogen."}, "notes": ["The conductivity is a mean over directions, for the perfect lattice as it is at 0 K, whether or not that survives to this temperature.", "The force constants were fitted to the forces in 70 randomly displaced supercells, with Born charges found by perturbation theory with PBEsol+U, on the crystal as relaxed in that, with a U of 2.8 eV on Cr and 2.4 eV on V.", "The forces are those of the antiferromagnetic state that was calculated, at 0 K. Heat that the spins carry is left out, and so is their scattering of phonons. That scattering would lower the lattice's part, above all where the spins are disordered. In our test at 300 K, MnF₂, MnO and MnTe, and NiO and Fe₂O₃ with a U, came out at 0.7 to 1.4 times their measured conductivities, but Cr₂O₃ at 3.4 times.", "The strongest bonds set the cubic forces' share, which says little of a loosely held atom.", "The carriers' medians are weighted by the heat that each mode carries, and that of the free path needn't be the product of the other two. These medians follow whichever modes still carry the heat, so more scattering can raise them.", "Branches are counted from the lowest at each wavevector.", "The phonons' mesh has 1,089 wavevectors, and a listed mode's share of the heat is that of all its equivalent wavevectors together. The modes nearest Γ also stand for the longer waves that the mesh misses, so their shares, and those of the lowest frequencies, depend on the mesh.", "Tunnelling between branches is in the conductivity, and is left out of the shares of the heat and of the medians.", "The crystal is taken as perfectly ordered, and any mixing of its elements on one kind of site, as in a solid solution, would usually lower the conductivity, and greatly if their masses differ widely.", "The heat capacity and the diffusivity too are the vibrations' alone.", "Wavevectors q are in the reciprocal axes of the conventional cell.", "The remaining notes are on the crystal's structure and ground state.", "In our tests on oxides, the gap in r²SCAN with a U missed measured ones by 0.5 eV on average, and was about as often too wide as too narrow.", "r²SCAN+U can choose the wrong magnetic order, or give one to a crystal that really has none."], "structure": {"cell": {"a": 4.991, "c": 13.812}, "sites": [["Cr", "6c", 0, 0, 0.1531], ["V", "6c", 0, 0, 0.3504], ["O", "18f", 0.001, 0.3064, 0.7511]], "relaxed_in": "r²SCAN+U (U = 1 eV on Cr and 1 eV on V)", "starting_structure": "a calculated one from the Open Quantum Materials Database"}, "values": {"conductivity_W_per_m_K": 14, "conductivity_by_axis_W_per_m_K": {"a": 14, "b": 14, "c": 15}, "isotopically_pure_conductivity_W_per_m_K": 14, "conductivity_in_100_nm_grains_W_per_m_K": 10, "conductivity_by_axis_within_one_100_nm_grain_W_per_m_K": {"a": 9.7, "b": 9.7, "c": 11}, "frequency_below_which_heat_is_carried_in_100_nm_grains_cm-1": {"50%": 154, "90%": 305}, "percent_of_heat_by_the_lowest_three_branches_in_100_nm_grains": 68, "lattice_thermal_diffusivity_mm2_per_s": 3.8, "isochoric_heat_capacity_MJ_per_m3_K": 3.83, "heat_carriers": {"median_free_path_nm": 24, "median_speed_km_per_s": 4.3, "median_lifetime_ps": 4.9, "percent_of_heat_capacity_that_carries_half_the_heat": 1.3}, "frequency_below_which_heat_is_carried_cm-1": {"50%": 121, "90%": 282}, "percent_of_heat_by_frequency_cm-1": {"0 to 50": 11, "50 to 100": 30, "100 to 150": 20, "150 to 200": 14, "200 to 250": 8, "250 to 300": 8, "300 to 350": 4, "over 350": 4}, "percent_of_heat_by_branch": {"1": 32, "2": 19, "3": 26, "4": 4, "5": 2, "6": 3, "7 to 30": 15}, "modes_that_carry_the_most_heat": [{"branch": 3, "at": "q = (1/11, 0, 0)", "equivalent_wavevectors": 6, "frequency_cm-1": 59, "speed_km_per_s": 8.4, "lifetime_ps": 36, "percent_of_heat": 6.9}, {"branch": 3, "at": "q = (0, 0, 1/3)", "equivalent_wavevectors": 2, "frequency_cm-1": 68, "speed_km_per_s": 8.3, "lifetime_ps": 41, "percent_of_heat": 3.4}, {"branch": 1, "at": "q = (1/11, 0, 0)", "equivalent_wavevectors": 6, "frequency_cm-1": 32, "speed_km_per_s": 4.5, "lifetime_ps": 62, "percent_of_heat": 3.4}, {"branch": 1, "at": "q = (1/11, 0, 1/3)", "equivalent_wavevectors": 6, "frequency_cm-1": 46, "speed_km_per_s": 4.3, "lifetime_ps": 61, "percent_of_heat": 3.1}, {"branch": 1, "at": "q = (0, 1/11, 1/3)", "equivalent_wavevectors": 6, "frequency_cm-1": 46, "speed_km_per_s": 4.3, "lifetime_ps": 46, "percent_of_heat": 2.3}, {"branch": 2, "at": "q = (1/11, 0, 0)", "equivalent_wavevectors": 6, "frequency_cm-1": 35, "speed_km_per_s": 5.0, "lifetime_ps": 25, "percent_of_heat": 1.6}, {"branch": 3, "at": "q = (1/11, 0, 1/3)", "equivalent_wavevectors": 6, "frequency_cm-1": 93, "speed_km_per_s": 8.4, "lifetime_ps": 8.2, "percent_of_heat": 1.6}, {"branch": 3, "at": "q = (1/11, 1/11, 0)", "equivalent_wavevectors": 6, "frequency_cm-1": 102, "speed_km_per_s": 8.2, "lifetime_ps": 10, "percent_of_heat": 1.5}], "heat_capacity_weighted_anharmonic_linewidth_percent_of_frequency": 1.5, "cubic_forces_at_classical_thermal_displacements_percent_of_harmonic": 20, "four_phonon_percent_of_heat_carrying_phonons_scattering": 4, "tunnelling_percent_of_conductivity": 4}, "ground_state": {"method": "r²SCAN+U", "program": "dft", "energy_above_hull_meV_per_atom": 1, "magnetic_order": "antiferromagnetic"}, "notes_on_the_results": {"notes": ["The conductivity would be 5% higher without four-phonon scattering, and unchanged in the relaxation-time approximation.", "Our own correction for the longest sound waves, which phono3py's mesh samples poorly, gives 11% of the conductivity.", "The grains' walls are taken to scatter every phonon. The conductivity in grains includes 0.52 W/(m K) of tunnelling, which was calculated again with the walls' scattering added to the modes' widths. The values by axis within one grain include tunnelling.", "Tunnelling isn't calculated again for the mean values without four-phonon scattering and with one isotope of each element, but is held at 0.52 W/(m K).", "By the fitted force constants, the lowest optical mode at Γ is 235 cm⁻¹, moving the atoms mostly along c, with 69% of its kinetic energy on V and 28% on Cr; and the lowest mode of the waves that double the cell, at q = (0, 1/2, 1), is 149 cm⁻¹, with 38% of its kinetic energy on V, 36% on Cr and 27% on O. A mode can be low because its atoms are heavy, so these shares needn't show which atom is held most loosely.", "A separate calculation of its harmonic spectrum, by frozen waves, found no imaginary mode at its own wavevectors."]}, "run_times": {"this_property": ["Drawing of randomly displaced supercells: 2 s on 4 vCPUs (Intel Xeon).", "r²SCAN+U single point, 74 runs (spin-polarised): from 30 s (60 atoms, 2×2×2 k-mesh) to 3.6 min (100 atoms, 18 k-points) on 16 vCPUs (AMD EPYC), summing to 97 min.", "PBEsol+U single point, 4 runs (20 atoms, spin-polarised): from 8 s (32 k-points, light settings) to 12 s (49 k-points) on 4 vCPUs (AMD EPYC), summing to 40 s.", "PBEsol+U single point (20 atoms, 242 k-points, spin-polarised): 11 s on 16 vCPUs (AMD EPYC).", "PBEsol+U search for the lowest filling of the orbitals, 2 runs (20 atoms, 16 k-points, spin-polarised, light settings): 4 to 50 s each on 4 vCPUs (AMD EPYC).", "PBEsol+U relaxation (20 atoms, 49 k-points, spin-polarised, 5 steps): 10 s on 16 vCPUs (AMD EPYC).", "PBEsol+U single point with band energies, 2 runs (20 atoms, 242 k-points, spin-polarised): 10 s (bands at 18 k-points) and 16 s (bands at 68 k-points) on 16 vCPUs (AMD EPYC).", "PBEsol+U DFPT permittivity and Born charges with their ground state (20 atoms, 196 k-points, further k-points of its own for the field's response, spin-polarised): 43 s on 16 vCPUs (AMD EPYC).", "phono3py and FourPhonon, phonon Boltzmann transport with three-phonon scattering and randomly sampled four-phonon processes, after a fit of force constants to given forces (10 atoms, 1,089 three-phonon q-points): 4.3 min on 16 vCPUs (AMD EPYC).", "Together these used 27 vCPU-hours."]}}